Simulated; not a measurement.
{"film": "amorphous In–Ga–Zn oxide (In:Ga:Zn = 5:1:6)", "defect": "one added H", "series": "Added H atoms in amorphous In–Ga–Zn oxide (In:Ga:Zn = 5:1:6), from site to site", "method": "Plane-wave PAW DFT in our DFT code, at the one k-point (¼, ¼, ¼) and at the film's own fixed lattice. r²SCAN found the structures, with the middle of a smooth cutoff at 330 eV in the searches and then at 540 eV. HSE06, DD-PBE0 and HISS are single points at those structures, at 510 eV. DD-PBE0 has 1/ε∞ = 0.256 of exact exchange, by the film's calculated ε∞, and HISS is a double range-separated hybrid. An even number of electrons was relaxed without spin, and then tested for a lower magnetic state in r²SCAN, but in the hybrids only at saddles with a narrow gap. \"HSE06, relaxed\" is no single point, but has each structure converged again in HSE06. At each charge DFT relaxed starting structures about the site, and for a full shell that stayed there a learned potential proposed more. The lowest form at the site was taken, which needn't be the lowest in the cell. Where hops were searched, it then settled, step by step, into any lower minimum that it reaches with its electrons kept, either over less than 0.2 eV or, if that minimum is no hop away, by a way no higher than its lowest hop. Values are for the settled form unless they say otherwise. H was searched throughout one sphere, of radius 3.5 Å about an O, so its forms lie at different places. At +1 it's a hydroxyl. At −1 it was searched as H⁻ on metal, and separately as a hydroxyl beside two electrons that metals trap within 4.2 Å of the H, and a level takes the lower of those in each method unless it says otherwise. That second search mostly began by drawing two metals together as the O between them made way. It had no learned potential, hops or settling, so how fast its form arises is unknown, and charge 0 wasn't started from it. A hop moves an O or H by over 1.5 Å to another site, or changes what an H is bonded to. It keeps any trapped electrons at every minimum and saddle on its way, and in r²SCAN has a barrier back of at least 0.15 eV. Its barrier is r²SCAN's highest saddle over the start, with no zero-point energy or correction for images. Where it has several, those within 0.1 eV of that one were tested too, and some lower ones, as where its prefactor is large. Its rate adds the waiting time over any of them that lengthens the wait by a quarter or more in some method. An untested one may still be the slowest. A rate is along that one way, and counts no time in any minimum but the start. A hop's end may fall further. A single hop may be undone, so these aren't the activation energies of diffusion. Climbing-image nudged elastic bands (NEBs) ran towards the likeliest neighbouring minima. A saddle was sought at each hump, and any that converged was relaxed down both sides, until saddles, or NEBs with no hump, joined the two ends, or a few rounds had run. The lowest hops found are given, with each sort of end in turn. Rates are from harmonic transition-state theory with quantum modes and no thermal expansion, times Skodje and Truhlar's tunnelling factor for a parabolic barrier. A prefactor is one saddle's rate divided by exp(−barrier/kT), so it includes the zero-point energy, which the barrier leaves out. Every method's rate has r²SCAN's prefactor, in which any other mode within 15 cm⁻¹ of zero counts as 15. The modes are the whole cell's, at the lower cutoff. Structures and charges are r²SCAN's. In, Ga and Zn count as bonded to O within 2.65, 2.35 and 2.5 Å, and to H within 2.45, 2.2 and 2.25. A bond to O is broken or made if it passes that by 0.15 Å on both sides. Coordinates are in Å from the O, the vacant site, the H or the middle of two H.", "film's_making": "The film is modelled by 7 cubic, periodic and stoichiometric cells of 162 atoms, with no surface and no hydrogen of their own. A learned potential cooled each from a melt, at 10 K/ps from 1,900 to 700 K, at no pressure. 1 more of this film's cells was dropped for beginning to crystallise. r²SCAN relaxed the cells to zero pressure, though a cube keeps a shear stress of about 1 GPa, and aged them: it put a vacancy (neutral, and +2) or a proton at each O, or a hydride beside each metal atom, relaxed, undid that and relaxed again, and kept any form that was over 0.04 eV lower with no O–O or metal–metal bond. A wider search can still find lower ones. A sputtered or ALD film isn't made so, and its structure may differ.", "known_errors": "At 34 sites r²SCAN's search was repeated with twice the effort and another seed. Of their 50 lowest barriers, 37 stayed within 0.05 eV. The rest moved by a median of 24%, and three several-fold, mostly as the defect began in another form. At the full cutoff and with opposite finite differences, 12 hops' r²SCAN prefactors moved by 0.08 of a decade (root mean square; 20%), but the harmonic approximation itself wasn't tested. Converged again in cells eight times as large, in r²SCAN at the lower cutoff, 61 barriers moved by 0.10 eV (root mean square; 12% of their mean), and most where the defect rearranges the film widely. Nine more had saddles whose filled level lay over r²SCAN's conduction edge or within 0.3 eV of it, and at least four of those ionised. Even with their electrons kept at the defect, the nine fell by 25% on average (17% in HSE06 at those structures), and two by over 75%. At the same structures, 31 r²SCAN barriers differed in VASP by 0.05 eV (root mean square; 6%). Against the RPA at the same structures, 36 barriers of defects with H were on average 12% lower in r²SCAN, and 7 to 8% in HSE06 and DD-PBE0, while HISS's scattered by 12%. For 24 of bare vacancies, the root mean square difference was 5% in HSE06 and DD-PBE0, 10% in r²SCAN and 14% in HISS. ", "lab_check": "We found no measurement of single hops in a film, or of H⁻'s, so only H⁺'s long-range diffusion was tested. For H⁺ in crystalline In₂O₃, HSE06's diffusivity at 450 °C was 6 times the measured one, within our bar of 30 times, but its activation energy was 44% (0.21 eV) too high, which misses our bar of 25%. In amorphous InGaZnO₄, HSE06's diffusivity (a geometric mean of eight cells) was off from four measured ones by a factor of 12 (from the logarithms' root mean square), within the bar of 30, being about 12 times too low at 100 °C and 19 times too high at 400. Its activation energy was 54% (0.44 eV) over the slope through those four, which misses the bar of 25%, and the other methods' were 46 to 68% over. The search was widened after the first comparison, in which HSE06 had a factor of 14 and 61%. The four are from one study, by way of a later paper's figure, of films rich in H whose ratio we took to be 1:1:1, and don't lie on one line: deuterium's slope up to 200 °C is 0.89 eV, and H's from 300 °C is 1.29. In crystalline ZnO, where we set no bar as measured slopes disagree, HSE06's diffusivity at 300 °C was about 85 times two measured ones, which traps may lower. Models of films' anneals and transistors' drift that were built on like calculations have missed their tests against measurements.", "cell": {"atoms": "In30 Ga6 Zn36 O90", "side_Å": 12.76, "film's_density_g/cm³": 6.14}, "site": "cell 2, site 145, an O that was chosen at random, apart from its cell's others", "charges": [{"charge": "+1", "start": {"hydrogen_is": "a hydroxyl", "hydrogen": [{"nearest_O_Å": 0.981, "next_O_Å": 1.83, "between_those_O_Å": 2.68, "nearest_O's_metals": "Zn at 2.05 Å (4 O), In at 2.12 Å (6 O), In at 2.65 Å (6 O)", "Bader_charge_e": 0.6}]}, "search": "33 relaxations at neighbouring places, 40 NEBs and 42 saddles, after pooling with another search in this cell", "hops": [{"hop": "the proton moves to another O", "saddles_on_the_way": 1, "H_moves_Å": [1.27], "film's_change": {"furthest_move": "O by 0.44 Å", "bonds_made": "1 Zn–O"}, "saddle": {"its_unstable_mode_moves_most": "H", "hydrogen": [{"nearest_O_Å": 1.152, "next_O_Å": 1.29, "between_those_O_Å": 2.39, "nearest_O's_metals": "Ga at 1.87 Å (5 O), In at 2.13 Å (6 O)", "Bader_charge_e": 0.61}], "atoms_within_3.5_Å_of_the_moving_H_xyz": "H 0.00 0.00 0.00; O 0.88 0.65 -0.36; O -0.68 -0.68 0.85; In 1.19 0.68 1.75; Zn -1.11 -2.26 -0.24; Ga 0.50 2.43 -0.78; O -1.23 -1.29 -2.01; O 2.22 -1.28 1.34; Zn -1.23 0.57 -2.60; In -2.20 0.08 2.04; Zn 2.42 -1.93 -0.57; O 0.31 1.68 -2.68; O 0.78 2.82 1.24; O 0.71 -3.17 -0.15; O -0.47 1.06 3.10; O 2.15 -1.19 -2.29; O -2.84 1.02 -1.53; Zn 0.43 -1.98 -2.73; O -2.50 2.03 1.17; Zn 2.00 0.73 -2.69", "imaginary_wavenumber_cm⁻¹": 681}, "end": {"hydrogen_is": "a hydroxyl", "hydrogen": [{"nearest_O_Å": 0.974, "next_O_Å": 2.06, "between_those_O_Å": 2.71, "nearest_O's_metals": "Ga at 1.95 Å (5 O), In at 2.19 Å (6 O), Zn at 2.32 Å (5 O)", "Bader_charge_e": 0.58}]}, "end_over_the_start_eV": {"r²SCAN": 0.15, "HSE06": 0.16, "DD-PBE0": 0.17, "HISS": 0.23, "HSE06, relaxed": 0.17}, "barrier_eV": {"r²SCAN": 0.31, "HSE06": 0.33, "DD-PBE0": 0.33, "HISS": 0.43, "HSE06, relaxed": 0.33}, "barrier's_range_across_methods": {"eV": 0.12, "percent_of_their_mean": 33}, "zero-point_change_eV": -0.12, "rates": {"100 °C": {"prefactor_THz": 73.0, "log10_of_the_rate_per_second": {"r²SCAN": 9.7, "HSE06": 9.5, "DD-PBE0": 9.4, "HISS": 8.1, "HSE06, relaxed": 9.4}, "range_in_decades": 1.6, "H's_rate_over_D's": 3.5}, "250 °C": {"prefactor_THz": 25.0, "log10_of_the_rate_per_second": {"r²SCAN": 10.4, "HSE06": 10.3, "DD-PBE0": 10.2, "HISS": 9.3, "HSE06, relaxed": 10.2}, "range_in_decades": 1.1, "H's_rate_over_D's": 2.5}, "400 °C": {"prefactor_THz": 14.0, "log10_of_the_rate_per_second": {"r²SCAN": 10.8, "HSE06": 10.7, "DD-PBE0": 10.7, "HISS": 10.0, "HSE06, relaxed": 10.7}, "range_in_decades": 0.9, "H's_rate_over_D's": 2.1}}}, {"hop": "the proton moves to another O", "saddles_on_the_way": 5, "H_moves_Å": [3.19], "film's_change": {"furthest_move": "Zn by 1.74 Å", "move_over_0.5_Å": "4 Zn and 5 O", "bonds_broken": "1 In–O, 1 Ga–O and 5 Zn–O", "bonds_made": "1 In–O and 6 Zn–O"}, "saddle": {"its_unstable_mode_moves_most": "H", "hydrogen": [{"nearest_O_Å": 1.237, "next_O_Å": 1.24, "between_those_O_Å": 2.47, "nearest_O's_metals": "Zn at 2.00 Å (4 O), In at 2.18 Å (6 O), In at 2.22 Å (6 O)", "Bader_charge_e": 0.61}], "atoms_within_3.5_Å_of_the_moving_H_xyz": "H 0.00 0.00 0.00; O -0.37 1.13 0.34; O 0.47 -1.10 -0.33; Ga 1.31 -1.38 1.31; Zn -1.05 1.65 -1.47; Zn -1.30 -1.80 -1.12; O -1.31 -0.06 -2.22; O 2.29 0.16 1.25; Zn 2.62 -0.10 -0.83; In 1.47 2.18 1.00; O -2.34 -1.80 0.53; Zn 0.35 -0.43 -3.05; In -1.98 1.68 1.70; O 0.30 -1.73 2.74; Zn -1.64 -1.80 2.37; O 2.11 0.16 -2.70; O 2.79 1.92 -0.74", "imaginary_wavenumber_cm⁻¹": 965}, "end": {"hydrogen_is": "a hydroxyl", "hydrogen": [{"nearest_O_Å": 0.97, "next_O_Å": 2.36, "between_those_O_Å": 3.32, "nearest_O's_metals": "Ga at 1.95 Å (4 O), Zn at 2.08 Å (4 O), Zn at 2.13 Å (5 O)", "Bader_charge_e": 0.56}]}, "end_over_the_start_eV": {"r²SCAN": 0.72, "HSE06": 0.78, "DD-PBE0": 0.78, "HISS": 0.94, "HSE06, relaxed": 0.76}, "barrier_eV": {"r²SCAN": 0.91, "HSE06": 1.04, "DD-PBE0": 1.05, "HISS": 1.31, "HSE06, relaxed": 1.03}, "barrier's_range_across_methods": {"eV": 0.4, "percent_of_their_mean": 37}, "zero-point_change_eV": -0.19, "other_saddles_that_slow_it": [{"over_r²SCAN's_highest_eV": {"r²SCAN": -0.05, "HSE06": -0.12, "DD-PBE0": -0.13, "HISS": -0.21}, "imaginary_wavenumber_cm⁻¹": 158, "zero-point_change_eV": -0.07, "prefactor_THz": {"100 °C": 46.0, "250 °C": 34.0, "400 °C": 30.0}}], "rates": {"100 °C": {"prefactor_THz": 2400.0, "log10_of_the_rate_per_second": {"r²SCAN": 2.0, "HSE06": 1.0, "DD-PBE0": 0.9, "HISS": -2.3, "HSE06, relaxed": 1.1}, "range_in_decades": 4.3, "H's_rate_over_D's": 1.4}, "250 °C": {"prefactor_THz": 670.0, "log10_of_the_rate_per_second": {"r²SCAN": 5.2, "HSE06": 4.4, "DD-PBE0": 4.4, "HISS": 2.2, "HSE06, relaxed": 4.5}, "range_in_decades": 3.0, "H's_rate_over_D's": 1.3}, "400 °C": {"prefactor_THz": 350.0, "log10_of_the_rate_per_second": {"r²SCAN": 6.9, "HSE06": 6.4, "DD-PBE0": 6.3, "HISS": 4.6, "HSE06, relaxed": 6.4}, "range_in_decades": 2.3, "H's_rate_over_D's": 1.3}}, "notes": ["Its rates, and H's over D's (in r²SCAN), count the other saddle given too, while the barrier and the prefactor beside them are those of r²SCAN's highest alone. A height over it is from single points at both saddles, as the search left them, with spin tested only at a narrow gap. Relaxed HSE06 takes HSE06's."]}, {"hop": "the proton moves to another O", "saddles_on_the_way": 6, "at_the_highest": "H turns on its O", "H_moves_Å": [3.14], "film's_change": {"furthest_move": "O by 1.94 Å", "move_over_0.5_Å": "6 O, 2 Zn and 2 In", "bonds_broken": "2 In–O, 1 Ga–O and 5 Zn–O", "bonds_made": "3 In–O and 6 Zn–O"}, "saddle": {"its_unstable_mode_moves_most": "H", "hydrogen": [{"nearest_O_Å": 0.981, "next_O_Å": 1.86, "between_those_O_Å": 2.64, "nearest_O's_metals": "Zn at 2.17 Å (4 O), In at 2.26 Å (6 O), In at 2.31 Å (6 O)", "Bader_charge_e": 0.57}], "atoms_within_3.5_Å_of_the_moving_H_xyz": "H 0.00 0.00 0.00; O -0.16 -0.16 -0.95; O -0.44 1.37 1.18; In -2.12 0.42 0.13; In 1.85 0.84 -1.15; O -1.66 -1.26 1.48; O 2.46 -1.24 -0.76; In 0.19 -1.49 2.47; O 0.45 -2.89 0.91; Zn -0.85 0.22 -2.98; Ga 1.43 -2.76 -0.58; O -2.22 2.32 -0.83; In -0.66 3.28 0.16; O 1.15 2.98 -1.06; O 0.76 1.17 -3.19", "imaginary_wavenumber_cm⁻¹": 374}, "end": {"hydrogen_is": "a hydroxyl", "hydrogen": [{"nearest_O_Å": 0.963, "next_O_Å": 2.31, "between_those_O_Å": 2.77, "nearest_O's_metals": "In at 2.17 Å (6 O), In at 2.28 Å (6 O), In at 2.30 Å (5 O)", "Bader_charge_e": 0.54}]}, "end_over_the_start_eV": {"r²SCAN": 0.55, "HSE06": 0.53, "DD-PBE0": 0.53, "HISS": 0.58, "HSE06, relaxed": 0.53}, "barrier_eV": {"r²SCAN": 0.99, "HSE06": 0.98, "DD-PBE0": 0.98, "HISS": 1.07, "HSE06, relaxed": 0.98}, "barrier's_range_across_methods": {"eV": 0.09, "percent_of_their_mean": 9}, "zero-point_change_eV": -0.05, "other_saddles_that_slow_it": [{"over_r²SCAN's_highest_eV": {"r²SCAN": -0.01, "HSE06": -0.01, "DD-PBE0": -0.01, "HISS": 0.04}, "imaginary_wavenumber_cm⁻¹": 763, "zero-point_change_eV": -0.14, "prefactor_THz": {"100 °C": 81.0, "250 °C": 27.0, "400 °C": 15.0}}], "rates": {"100 °C": {"prefactor_THz": 8.3, "log10_of_the_rate_per_second": {"r²SCAN": -0.4, "HSE06": -0.4, "DD-PBE0": -0.4, "HISS": -1.6, "HSE06, relaxed": -0.3}, "range_in_decades": 1.3, "H's_rate_over_D's": 1.5}, "250 °C": {"prefactor_THz": 7.0, "log10_of_the_rate_per_second": {"r²SCAN": 3.3, "HSE06": 3.3, "DD-PBE0": 3.3, "HISS": 2.4, "HSE06, relaxed": 3.3}, "range_in_decades": 1.0, "H's_rate_over_D's": 1.6}, "400 °C": {"prefactor_THz": 6.5, "log10_of_the_rate_per_second": {"r²SCAN": 5.3, "HSE06": 5.3, "DD-PBE0": 5.3, "HISS": 4.6, "HSE06, relaxed": 5.4}, "range_in_decades": 0.8, "H's_rate_over_D's": 1.5}}, "notes": ["Its rates, and H's over D's (in r²SCAN), count the other saddle given too, while the barrier and the prefactor beside them are those of r²SCAN's highest alone. A height over it is from single points at both saddles, as the search left them, with spin tested only at a narrow gap. Relaxed HSE06 takes HSE06's."]}], "notes": ["The search ended while the defect was still finding lower forms, so few of this one's hops were tried."]}, {"charge": "−1", "start": {"hydrogen_is": "H on metal", "hydrogen": [{"nearest_O_Å": 2.506, "its_metals": "In at 1.89 Å (5 O), In at 2.00 Å (5 O), In at 2.18 Å (5 O)", "Bader_charge_e": -0.5}]}, "search": "22 relaxations at neighbouring places, 14 NEBs and 23 saddles", "ionising": "It can give electrons to the conduction band, as it becomes a hydroxyl. In r²SCAN the lowest such way found has its top 1.08 eV over the start. That is only an upper bound, and has no rate, since the band lies well over its true edge at this k-point. That way is lower than any hop that was found at this charge, so in r²SCAN it would probably ionise first.", "hops": [{"hop": "H moves among the metals", "saddles_on_the_way": 1, "H_moves_Å": [3.42], "film's_change": {"furthest_move": "O by 1.65 Å", "move_over_0.5_Å": "11 O, 5 Zn and 3 In", "bonds_broken": "4 In–O and 6 Zn–O", "bonds_made": "4 In–O and 4 Zn–O"}, "saddle": {"its_unstable_mode_moves_most": "H", "hydrogen": [{"nearest_O_Å": 2.283, "its_metals": "In at 1.72 Å (3 O), In at 2.38 Å (6 O)", "Bader_charge_e": -0.33}], "atoms_within_3.5_Å_of_the_moving_H_xyz": "H 0.00 0.00 0.00; In -1.38 1.00 -0.19; O 1.44 0.27 -1.75; O 0.60 -1.82 1.35; In 1.34 -1.75 -0.90; O -1.03 1.44 1.90; O -0.63 -2.35 -1.46; Zn 1.62 2.15 -1.08; In -0.32 -0.50 2.95; O -2.83 -0.22 -1.04; O -1.15 1.10 -2.85; In -2.38 -2.25 -0.38; Ga 0.46 0.23 -3.29; In 1.01 2.19 2.30; O 1.72 0.31 2.93; O 1.20 3.20 0.53", "imaginary_wavenumber_cm⁻¹": 133}, "end": {"hydrogen_is": "H on metal", "hydrogen": [{"nearest_O_Å": 2.422, "its_metals": "Zn at 1.72 Å (3 O), In at 1.99 Å (5 O), In at 2.17 Å (5 O)", "Bader_charge_e": -0.46}]}, "end_over_the_start_eV": {"r²SCAN": 0.26, "HSE06": 0.26, "DD-PBE0": 0.27, "HISS": 0.27, "HSE06, relaxed": 0.26}, "barrier_eV": {"r²SCAN": 1.31, "HSE06": 1.32, "DD-PBE0": 1.32, "HISS": 1.45, "HSE06, relaxed": 1.31}, "barrier's_range_across_methods": {"eV": 0.14, "percent_of_their_mean": 10}, "zero-point_change_eV": -0.07, "rates": {"100 °C": {"prefactor_THz": 33.0, "log10_of_the_rate_per_second": {"r²SCAN": -4.2, "HSE06": -4.2, "DD-PBE0": -4.4, "HISS": -6.1, "HSE06, relaxed": -4.2}, "range_in_decades": 1.9, "H's_rate_over_D's": 1.2}, "250 °C": {"prefactor_THz": 25.0, "log10_of_the_rate_per_second": {"r²SCAN": 0.7, "HSE06": 0.7, "DD-PBE0": 0.6, "HISS": -0.6, "HSE06, relaxed": 0.8}, "range_in_decades": 1.3, "H's_rate_over_D's": 1.2}, "400 °C": {"prefactor_THz": 23.0, "log10_of_the_rate_per_second": {"r²SCAN": 3.5, "HSE06": 3.5, "DD-PBE0": 3.4, "HISS": 2.5, "HSE06, relaxed": 3.6}, "range_in_decades": 1.0, "H's_rate_over_D's": 1.2}}}, {"hop": "from H on metal to a hydroxyl", "saddles_on_the_way": 1, "H_moves_Å": [2.54], "film's_change": {"furthest_move": "O by 0.55 Å", "move_over_0.5_Å": "1 O and 1 In", "bonds_broken": "1 Zn–O"}, "saddle": {"its_unstable_mode_moves_most": "H", "hydrogen": [{"nearest_O_Å": 1.431, "next_O_Å": 2.51, "between_those_O_Å": 3.48, "nearest_O's_metals": "In at 2.06 Å (5 O), In at 2.12 Å (5 O), In at 2.24 Å (6 O)", "its_metals": "In at 1.79 Å (3 O), In at 2.28 Å (5 O)", "Bader_charge_e": -0.02}], "atoms_within_3.5_Å_of_the_moving_H_xyz": "H 0.00 0.00 0.00; O 0.35 1.38 -0.15; In 0.99 -1.30 0.73; In 0.06 0.84 -2.12; O -1.36 -0.82 1.95; Zn -2.75 -0.65 0.61; In 2.26 1.72 0.97; O 2.81 -0.29 1.16; O -1.35 -0.52 -2.70; O 0.88 0.90 2.88; O -3.00 1.08 -0.21; In -1.01 -2.53 -1.93; In -0.53 3.30 -0.08; O 1.99 0.02 -2.75; O 2.24 -2.57 -0.42; O -2.66 -2.16 -0.61", "imaginary_wavenumber_cm⁻¹": 1155}, "end": {"hydrogen_is": "a hydroxyl", "hydrogen": [{"nearest_O_Å": 0.98, "next_O_Å": 1.82, "between_those_O_Å": 2.77, "nearest_O's_metals": "In at 2.17 Å (5 O), In at 2.21 Å (4 O), In at 2.35 Å (6 O)", "Bader_charge_e": 0.61}], "trapped_electrons": {"of_the_highest_filled_level": "In with 4 O has 20% (and gains 0.72 e), In with 4 O has 11% (and gains 0.30 e)", "closest_of_those_metals": "In–In at 2.93 Å, against 3.28 in the perfect film"}}, "end_over_the_start_eV": {"r²SCAN": 0.16, "HSE06": -0.01, "DD-PBE0": 0.01, "HISS": 0.05, "HSE06, relaxed": -0.03}, "barrier_eV": {"r²SCAN": 1.49, "HSE06": 1.48, "DD-PBE0": 1.5, "HISS": 1.64, "HSE06, relaxed": 1.49}, "barrier's_range_across_methods": {"eV": 0.16, "percent_of_their_mean": 10}, "zero-point_change_eV": -0.05, "rates": {"100 °C": {"prefactor_THz": 180.0, "log10_of_the_rate_per_second": {"HSE06": -5.8, "DD-PBE0": -6.1, "HISS": -7.9, "HSE06, relaxed": -5.8}, "range_in_decades": 2.1, "H's_rate_over_D's": 3.1}, "250 °C": {"prefactor_THz": 81.0, "log10_of_the_rate_per_second": {"HSE06": -0.4, "DD-PBE0": -0.6, "HISS": -1.9, "HSE06, relaxed": -0.4}, "range_in_decades": 1.5, "H's_rate_over_D's": 2.0}, "400 °C": {"prefactor_THz": 61.0, "log10_of_the_rate_per_second": {"HSE06": 2.7, "DD-PBE0": 2.5, "HISS": 1.5, "HSE06, relaxed": 2.7}, "range_in_decades": 1.2, "H's_rate_over_D's": 1.7}}, "notes": ["At the saddle, in r²SCAN, the highest filled level lies over the conduction edge or within 0.3 eV of it, so in a larger cell the band may take its electrons.", "At the end, in r²SCAN, the highest filled level lies over the conduction edge or within 0.3 eV of it, so in a larger cell the band may take its electrons."]}]}], "note_on_the_runs": "A run of rough relaxations has up to four, with the time of all and the steps of the longest.", "run_times": ["rough r²SCAN relaxations of a search, in our DFT code, 12 runs (163 atoms): 45 to 395 s each on 8 vCPUs (AMD EPYC).", "rough r²SCAN bands, with their saddles and descents, in our DFT code, 54 runs (163 atoms): 84 to 1,650 s each on 8 vCPUs (AMD EPYC, Intel Xeon).", "rough r²SCAN relaxations of a search, in our DFT code, 4 runs (163 atoms): 381 to 474 s each on 4 vCPUs (AMD EPYC, Intel Xeon).", "a rough r²SCAN saddle and its descents, in our DFT code (163 atoms): 415 s on 4 vCPUs (AMD EPYC 9755).", "r²SCAN saddle search and single point, in our DFT code, 6 runs (163 atoms): 222 to 441 s each on 8 vCPUs (AMD EPYC, AMD EPYC 9755).", "single points in HSE06, DD-PBE0, HISS, with the search for lower states, in our DFT code, 5 runs (163 atoms): 38 to 47 s each on one H100.", "HSE06 saddle search and single point, in our DFT code, 2 runs (163 atoms): 30 to 37 s each on one H100.", "r²SCAN relaxation and single point, in our DFT code, 5 runs (163 atoms): 189 to 456 s each on 8 vCPUs (AMD EPYC, AMD EPYC 9755).", "HSE06 relaxation and single point, in our DFT code, 3 runs (163 atoms): 22 to 27 s each on one H100.", "the whole cell's rough r²SCAN force constants, by finite differences, in our DFT code, 5 runs (163 atoms): 171 to 225 s each on one H100.", "single points in HSE06, DD-PBE0, HISS, with the search for lower states, in our DFT code, 5 runs (163 atoms): 39 to 133 s each on one H200.", "HSE06 saddle search and single point, in our DFT code, 3 runs (163 atoms): 29 to 39 s each on one H200.", "the whole cell's rough r²SCAN force constants, by finite differences, in our DFT code, 4 runs (163 atoms): 188 to 217 s each on one H200.", "HSE06 relaxation and single point, in our DFT code, 2 runs (163 atoms): 23 to 26 s each on one H200.", "single points in r²SCAN, HSE06, DD-PBE0, HISS, with the search for lower states, in our DFT code, 4 runs (163 atoms): 40 to 69 s each on one H100."]}